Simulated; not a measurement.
{"formula": "Pd6Pt3Al", "space_group": "P2_1/m", "property": "plasma frequency and Fermi velocity", "method": {"name": "r²SCAN", "program": "The DFT code and BoltzTraP2 26.3.1", "known_error": "In our tests on 28 metals, its plasma frequencies missed the measured ones by 13% in the median and were mostly too high, most of all in the magnets Fe and FeSn, at 1.7 and 2.6 times the measured."}, "notes": ["BoltzTraP2 interpolated the bands from 10718 irreducible k-points. The sums over the Fermi surface are at 300 K, without spin–orbit coupling. The plasma frequency is Drude's, unscreened. All electrons are taken to have one mean free path λ, which isn't calculated. Correlations that make electrons heavier are left out."], "caution": "Some of these results are doubtful; see the notes after them.", "values": {"plasma_frequency_eV": 3.49, "rms_fermi_velocity_1e5_m_per_s": 2.53, "resistivity_times_mean_free_path_1e-16_ohm_m2": 12.0, "lowest_plasma_frequency_eV": 3.37, "highest_plasma_frequency_eV": 3.63, "resistivity_times_mean_free_path_along_best_axis_1e-16_ohm_m2": 10.9, "resistivity_times_mean_free_path_along_worst_axis_1e-16_ohm_m2": 12.9}, "structure": {"cell": {"a": 8.604, "b": 3.931, "c": 8.768, "beta": 92.03}, "sites": [["Pd", "2e", 0.0462, 0.25, 0.3929], ["Pd", "2e", 0.1543, 0.25, 0.6923], ["Pd", "2e", 0.2263, 0.25, 0.9939], ["Pd", "2e", 0.4495, 0.25, 0.5985], ["Pd", "2e", 0.6548, 0.25, 0.199], ["Pd", "2e", 0.8725, 0.25, 0.8213], ["Pt", "2e", 0.3457, 0.25, 0.2924], ["Pt", "2e", 0.5518, 0.25, 0.9007], ["Pt", "2e", 0.7502, 0.25, 0.5118], ["Al", "2e", 0.9397, 0.25, 0.1164]], "relaxed_in": "r²SCAN", "starting_structure": "a calculated one from the Alexandria database"}, "ground_state": {"method": "r²SCAN", "program": "dft", "energy_above_hull_meV_per_atom": 21, "magnetic_order": "none"}, "notes_on_the_results": {"notes": ["The plasma frequency is 3.63 eV along b, 3.48 at 7° from [10−1] and 3.37 at 8° from [101], with a root mean square of 3.49. On their own k-mesh, these sums have 1.08 states per eV and atom at the Fermi level.", "The resistivity times λ is 10.9 × 10⁻¹⁶ Ω m² along b, 12.4 at 20° from c and 12.9 at 20° from the normal to the bc plane, with a harmonic mean of 12.0.", "These figures aren't quite converged: between the two densest k-meshes that were used, the lowest, the middle and the highest plasma frequency differ by 0.11, 0.11 and 0.14 eV, and their root mean square by 4%."]}, "run_times": {"this_property": ["r²SCAN single point with band energies, 42 runs (20 atoms, 168 k-points): from 24 s (bands at 202 k-points) to 1.9 min (bands at 320 k-points) on 16 vCPUs, summing to 34 min.", "BoltzTraP2, band interpolation and Boltzmann transport, 4 runs (20 atoms): from 4 s (16 bands, 80 irreducible k-points) to 24 s (18 bands, 1,403 irreducible k-points) on 4 vCPUs (Intel Xeon), summing to 39 s.", "BoltzTraP2, band interpolation and Boltzmann transport, 2 runs (20 atoms, 20 bands): 41 s (3,828 irreducible k-points) and 5.0 min (10,718 irreducible k-points) on 32 vCPUs (AMD EPYC).", "Together these used 12 vCPU-hours."]}}